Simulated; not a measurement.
{"material": "Pnma TiSi(210) on I4/mmm WSi₂(001)", "family": "joints between two conductors", "design": {"substrate": "WSi2", "film": "TiSi", "fit": 1}, "method": "One abrupt interface between two stoichiometric slabs in vacuum, at 0 K, with the film strained to the substrate. Indices are on the axes of each space group's standard setting. Each crystal was relaxed beforehand in r²SCAN+rVV10 in VASP. The learned potential PET-MAD ranked its faces and endings, and with D3 chose the arrangement, and but for magnetic metals and some other magnets set the film's thinning and inner displacements and each slab's far face, which DFT holds as they are. r²SCAN+rVV10 in our DFT code (PAW, 480 eV, dipole correction) relaxed up to 6 Å on each side of the interface, and the same atoms of each slab alone, for up to three pairs of endings. The values are those of the pair with the highest work of separation less the cost of its two cuts, which is the potential's less what the bare slabs gain in DFT.", "check_against_measurements": {"summary": "The works were compared with published values for 30 pairs. The 6 pairs of solid elements, whose values rest on estimated surface energies, were 0.27 J/m² off (root mean square), but the 24 of a metal on a carbide, nitride or boride, mostly measured as liquid drops and then raised by 28% (the median by which the solid metals' calculated surface energies exceed their liquids' measured surface tensions), were 1.3 J/m² too high on average, and their differences hardly beat predicting none (1.15 against 1.26 J/m²). The work functions of 41 faces, nearly all of elements, were 0.31 eV off, and 0.11 eV too low on average. Works between other compounds, and the distance, are unchecked. About a fifth of the library was added after this comparison: most of its magnets, ordered alloys and semimetals, every crystal of over 24 atoms, and those with Pr, Nd or a noble gas.", "properties": {"work of separation": {"bar": "missed, with an error in a change of 1.18 J/m², against a bar of 0.45 and 1.44 for predicting no change", "least_change_taken_as_resolved": "1.45 J/m²"}, "contact potential": {"bar": "missed, with an error in a change of 0.41 eV, against a bar of 0.30 and 0.82 for predicting no change", "least_change_taken_as_resolved": "0.45 eV"}}}, "warnings": ["Nothing tests how far the two crystals would react in time, or whether this interface could be grown. Other faces, endings or oxygen contents can give very different values."], "substrate": {"formula": "WSi2", "space_group": "I4/mmm", "lattice_lengths_A": [3.204, 3.204, 7.795], "face": "(001)", "cells_in_the_ending": 1, "outer_planes_before_relaxing": "Si, W at 1.3 Å, Si at 2.6 Å", "on_the_relaxed_bare_face": "each element's outermost atom lies at a depth of 0.0 Å for Si and 1.2 Å for W", "bare_work_function_eV": 4.58}, "film": {"formula": "TiSi", "space_group": "Pnma", "lattice_lengths_A": [6.5, 3.627, 4.988], "face": "(210)", "cells_in_the_ending": 1, "outer_planes_before_relaxing": "Ti₂Si₂, Ti₂Si₂ at 0.7 Å, Ti₂Si₂ at 2.5 Å", "on_the_relaxed_bare_face": "each element's outermost atom lies at a depth of 0.0 Å for Si and 0.4 Å for Ti", "note": "The lattice lengths are the unstrained crystal's, and the bare levels the strained film's.", "bare_work_function_eV": 4.44}, "fit": "2 cells of TiSi(210) on 9 of WSi₂(001), with [001] along [100], in 92.4 Å² and 161 atoms; the film is strained by −1.3% and −3.7% in the plane and +1.2% along its normal", "values": {"work_of_separation_J_per_m2": 2.65, "shortest_distance_across_A": 2.26, "contact_potential_eV": -0.14}, "standard_errors": {}, "definitions": {"work_of_separation_J_per_m2": "The energy to part the interface into two relaxed slabs, with the film still strained.", "shortest_distance_across_A": "The shortest distance between an atom of the substrate and one of the film.", "contact_potential_eV": "The film's work function less the substrate's, on the bare faces that join."}, "search": ["the learned potential PET-MAD, with D3's dispersion, relaxed 32 placings, and has a work of separation of 2.81 J/m² for this one", "WSi₂ ends, before relaxing and in one cell of its face, in Si, W at 1.3 Å, Si at 2.6 Å", "TiSi ends, before relaxing and in one cell of its face, in Ti₂Si₂, Ti₂Si₂ at 0.7 Å, Ti₂Si₂ at 2.5 Å"], "other_endings": [], "bonding": "shortest distance across 2.26 Å (Si–Si, the film's atom first); contacts within 1.17 times their covalent radii and 0.7 Å of both atoms' shortest: Si–Si 6.5 per nm² at 2.26–2.58 Å, Ti–Si 15.2 per nm² at 2.38–3.13 Å, Si–W 3.2 per nm² at 2.82–2.91 Å, Ti–W 2.2 per nm² at 3.26–3.33 Å", "structure": {"cell_A": [[9.611, 0.0, 0.0], [0.0, 9.611, 0.0], [0.0, 0.0, 35.84]], "symbols": "Si W Si Si W Si Si W Si Si W Si Si W Si Si W Si Si W Si Si W Si Si W Si Si W Si Si W Si Si W Si Si W Si Si W Si Si W Si Si W Si Si W Si Si W Si Si W Si Si W Si Si W Si Si W Si Si W Si Si W Si Si W Si Si W Si Si W Si Si Si Ti Ti Ti Ti Si Si Si Si Ti Ti Ti Ti Si Si Si Si Ti Ti Ti Ti Si Si Si Si Ti Ti Ti Ti Si Si Si Si Ti Ti Ti Ti Si Si Si Si Ti Ti Ti Ti Si Si Si Si Ti Ti Ti Ti Si Si Si Si Ti Ti Ti Ti Si Si Si Si Ti Ti Ti Ti Si Si Si Si Ti Ti Ti Ti Si Si", "substrate_atoms": 81, "positions_from_the_learned_potential_A": [[1.61, 1.6, 6.52], [0.0, 9.61, 7.8], [1.61, 1.6, 9.05], [0.0, 9.61, 10.35], [1.6, 1.6, 11.64], [9.6, 0.01, 12.93], [1.61, 1.6, 14.22], [0.01, 0.0, 15.5], [1.72, 1.62, 16.75], [1.61, 4.8, 6.52], [0.0, 3.2, 7.8], [1.61, 4.8, 9.05], [0.0, 3.2, 10.35], [1.6, 4.81, 11.64], [9.6, 3.2, 12.94], [1.61, 4.8, 14.17], [0.01, 3.22, 15.52], [1.62, 4.92, 16.64], [1.61, 8.01, 6.52], [0.0, 6.41, 7.8], [1.61, 8.01, 9.05], [0.0, 6.41, 10.35], [1.6, 8.01, 11.64], [9.6, 6.41, 12.9], [1.61, 8.01, 14.19], [9.6, 6.39, 15.36], [1.51, 7.87, 16.71], [4.81, 1.6, 6.52], [3.21, 9.61, 7.8], [4.81, 1.6, 9.05], [3.2, 9.61, 10.35], [4.81, 1.6, 11.64], [3.22, 9.61, 12.93], [4.83, 1.58, 14.28], [3.19, 9.58, 15.5], [4.6, 1.63, 16.82], [4.81, 4.8, 6.52], [3.21, 3.2, 7.8], [4.81, 4.8, 9.05], [3.2, 3.2, 10.35], [4.81, 4.81, 11.64], [3.22, 3.2, 12.92], [4.84, 4.81, 14.27], [3.21, 3.22, 15.44], [4.55, 4.88, 16.87], [4.81, 8.01, 6.52], [3.21, 6.41, 7.8], [4.81, 8.01, 9.05], [3.2, 6.41, 10.35], [4.81, 8.01, 11.64], [3.23, 6.42, 12.92], [4.84, 8.02, 14.3], [3.19, 6.42, 15.47], [4.72, 7.9, 16.93], [8.01, 1.6, 6.52], [6.41, 9.61, 7.8], [8.01, 1.6, 9.05], [6.41, 9.61, 10.35], [8.01, 1.6, 11.64], [6.41, 0.01, 12.96], [7.98, 1.61, 14.3], [6.43, 0.01, 15.64], [8.15, 1.65, 16.88], [8.01, 4.8, 6.52], [6.41, 3.2, 7.8], [8.01, 4.8, 9.05], [6.41, 3.2, 10.35], [8.01, 4.81, 11.64], [6.4, 3.2, 12.95], [7.97, 4.78, 14.25], [6.39, 3.21, 15.58], [8.12, 4.83, 16.82], [8.01, 8.01, 6.52], [6.41, 6.41, 7.8], [8.01, 8.01, 9.05], [6.41, 6.41, 10.35], [8.01, 8.01, 11.64], [6.4, 6.41, 12.95], [7.97, 8.03, 14.24], [6.41, 6.4, 15.55], [8.17, 7.92, 16.73], [3.93, 1.92, 29.32], [4.9, 6.72, 29.32], [5.02, 9.19, 28.87], [3.82, 4.38, 28.87], [1.45, 2.47, 28.39], [2.58, 7.28, 28.39], [2.57, 0.2, 28.51], [1.46, 5.01, 28.52], [3.88, 8.9, 26.68], [4.96, 4.1, 26.68], [4.98, 6.61, 26.61], [3.86, 1.81, 26.61], [1.43, 9.5, 26.05], [2.6, 4.7, 26.05], [2.48, 7.21, 25.88], [1.55, 2.4, 25.88], [3.92, 6.29, 24.27], [4.92, 1.48, 24.27], [4.99, 4.0, 24.13], [3.85, 8.8, 24.13], [1.44, 6.87, 23.59], [2.59, 2.07, 23.59], [2.52, 4.59, 23.49], [1.51, 9.39, 23.44], [3.96, 3.69, 21.82], [4.89, 8.46, 21.9], [5.0, 1.36, 21.7], [3.83, 6.17, 21.69], [1.45, 4.28, 21.23], [2.58, 9.06, 21.11], [2.57, 1.98, 21.12], [1.5, 6.8, 21.0], [3.9, 1.08, 19.36], [4.97, 5.83, 19.3], [4.88, 8.32, 19.47], [3.87, 3.56, 19.23], [1.3, 1.58, 19.1], [2.62, 6.44, 18.7], [2.65, 9.1, 18.29], [1.48, 4.03, 18.72], [8.74, 1.92, 29.32], [0.1, 6.72, 29.32], [0.21, 9.19, 28.87], [8.62, 4.38, 28.87], [6.25, 2.47, 28.39], [7.39, 7.28, 28.39], [7.37, 0.2, 28.51], [6.27, 5.01, 28.52], [8.68, 8.9, 26.68], [0.15, 4.1, 26.68], [0.17, 6.61, 26.61], [8.67, 1.81, 26.61], [6.23, 9.5, 26.05], [7.41, 4.7, 26.05], [7.29, 7.21, 25.88], [6.35, 2.4, 25.88], [8.72, 6.29, 24.27], [0.12, 1.48, 24.27], [0.18, 4.0, 24.13], [8.65, 8.8, 24.13], [6.25, 6.87, 23.59], [7.4, 2.07, 23.59], [7.31, 4.59, 23.44], [6.33, 9.39, 23.48], [8.72, 3.66, 21.81], [0.09, 8.47, 21.77], [0.18, 1.37, 21.7], [8.64, 6.18, 21.69], [6.26, 4.23, 21.04], [7.35, 9.04, 21.14], [7.31, 1.95, 21.01], [6.29, 6.75, 21.05], [8.58, 0.93, 19.33], [0.13, 5.81, 19.36], [0.21, 8.34, 19.09], [8.63, 3.52, 19.24], [6.23, 1.65, 18.69], [7.41, 6.43, 18.78], [7.01, 8.94, 18.43], [6.3, 4.09, 18.33]], "relaxed_positions_A": [[1.61, 1.6, 6.52], [0.0, 9.61, 7.8], [1.61, 1.6, 9.05], [0.0, 9.61, 10.35], [1.6, 1.6, 11.64], [9.6, 0.0, 12.94], [1.61, 1.6, 14.24], [0.01, 0.01, 15.55], [1.8, 1.63, 16.74], [1.61, 4.8, 6.52], [0.0, 3.2, 7.8], [1.61, 4.8, 9.05], [0.0, 3.2, 10.35], [1.6, 4.81, 11.64], [9.6, 3.2, 12.94], [1.6, 4.82, 14.17], [0.02, 3.22, 15.59], [1.69, 4.87, 16.62], [1.61, 8.01, 6.52], [0.0, 6.41, 7.8], [1.61, 8.01, 9.05], [0.0, 6.41, 10.35], [1.6, 8.01, 11.64], [9.59, 6.41, 12.92], [1.6, 8.01, 14.2], [9.61, 6.4, 15.43], [1.54, 7.92, 16.69], [4.81, 1.6, 6.52], [3.21, 9.61, 7.8], [4.81, 1.6, 9.05], [3.2, 9.61, 10.35], [4.81, 1.6, 11.64], [3.21, 9.61, 12.93], [4.83, 1.59, 14.27], [3.21, 9.56, 15.52], [4.59, 1.67, 16.82], [4.81, 4.8, 6.52], [3.21, 3.2, 7.8], [4.81, 4.8, 9.05], [3.2, 3.2, 10.35], [4.81, 4.81, 11.64], [3.22, 3.2, 12.91], [4.86, 4.81, 14.25], [3.23, 3.23, 15.44], [4.53, 4.85, 16.87], [4.81, 8.01, 6.52], [3.21, 6.41, 7.8], [4.81, 8.01, 9.05], [3.2, 6.41, 10.35], [4.81, 8.01, 11.64], [3.22, 6.42, 12.92], [4.85, 8.02, 14.3], [3.2, 6.43, 15.49], [4.75, 7.89, 16.96], [8.01, 1.6, 6.52], [6.41, 9.61, 7.8], [8.01, 1.6, 9.05], [6.41, 9.61, 10.35], [8.01, 1.6, 11.64], [6.41, 0.01, 12.95], [7.98, 1.62, 14.31], [6.43, 0.03, 15.69], [8.13, 1.65, 16.92], [8.01, 4.8, 6.52], [6.41, 3.2, 7.8], [8.01, 4.8, 9.05], [6.41, 3.2, 10.35], [8.01, 4.81, 11.64], [6.41, 3.2, 12.95], [7.99, 4.77, 14.26], [6.4, 3.2, 15.6], [8.08, 4.82, 16.82], [8.01, 8.01, 6.52], [6.41, 6.41, 7.8], [8.01, 8.01, 9.05], [6.41, 6.41, 10.35], [8.01, 8.01, 11.64], [6.42, 6.41, 12.95], [7.98, 8.03, 14.26], [6.43, 6.4, 15.57], [8.12, 7.94, 16.74], [3.87, 1.93, 29.34], [4.84, 6.74, 29.35], [4.96, 9.2, 28.9], [3.76, 4.4, 28.9], [1.39, 2.48, 28.41], [2.52, 7.29, 28.41], [2.51, 0.21, 28.54], [1.4, 5.02, 28.54], [3.82, 8.91, 26.7], [4.9, 4.11, 26.71], [4.92, 6.62, 26.63], [3.8, 1.82, 26.63], [1.36, 9.51, 26.07], [2.54, 4.71, 26.07], [2.42, 7.22, 25.9], [1.49, 2.41, 25.9], [3.86, 6.3, 24.29], [4.86, 1.49, 24.29], [4.93, 4.01, 24.15], [3.79, 8.81, 24.15], [1.38, 6.88, 23.62], [2.53, 2.08, 23.62], [2.46, 4.59, 23.49], [1.45, 9.4, 23.45], [3.88, 3.66, 21.83], [4.84, 8.43, 21.93], [4.94, 1.35, 21.73], [3.76, 6.15, 21.71], [1.39, 4.25, 21.21], [2.52, 9.02, 21.1], [2.49, 1.95, 21.11], [1.44, 6.76, 20.99], [3.89, 1.05, 19.4], [4.88, 5.79, 19.35], [4.81, 8.27, 19.49], [3.77, 3.52, 19.2], [1.23, 1.53, 19.06], [2.54, 6.39, 18.69], [2.63, 9.08, 18.33], [1.39, 3.97, 18.68], [8.68, 1.93, 29.34], [0.04, 6.74, 29.35], [0.15, 9.2, 28.9], [8.56, 4.4, 28.9], [6.19, 2.48, 28.41], [7.33, 7.29, 28.41], [7.31, 0.21, 28.54], [6.21, 5.02, 28.54], [8.62, 8.91, 26.7], [0.09, 4.11, 26.71], [0.11, 6.62, 26.63], [8.61, 1.82, 26.63], [6.17, 9.51, 26.07], [7.35, 4.71, 26.07], [7.23, 7.22, 25.9], [6.29, 2.41, 25.9], [8.66, 6.3, 24.29], [0.06, 1.49, 24.29], [0.12, 4.01, 24.15], [8.59, 8.81, 24.15], [6.19, 6.88, 23.62], [7.33, 2.08, 23.62], [7.25, 4.59, 23.45], [6.28, 9.4, 23.48], [8.66, 3.63, 21.81], [0.03, 8.44, 21.78], [0.12, 1.34, 21.69], [8.57, 6.15, 21.68], [6.18, 4.22, 21.07], [7.29, 9.01, 21.13], [7.24, 1.93, 21.02], [6.23, 6.73, 21.06], [8.52, 0.86, 19.34], [0.07, 5.76, 19.33], [0.14, 8.27, 19.07], [8.54, 3.47, 19.23], [6.2, 1.65, 18.7], [7.33, 6.43, 18.78], [6.87, 8.91, 18.38], [6.23, 4.09, 18.35]], "largest_force_eV_per_A": 0.05}, "run_times": ["structure search with the learned potential PET-MAD and D3 (161 atoms): 141 s on 16 vCPUs (Intel Xeon).", "r²SCAN+rVV10 relaxation of a slab in our DFT code, 3 runs (80 to 161 atoms): 34 to 294 s each on 16 vCPUs (AMD EPYC, Intel Xeon).", "r²SCAN+rVV10 single point of a slab in our DFT code, 3 runs (80 to 161 atoms): 33 to 238 s each on 16 vCPUs (AMD EPYC, Intel Xeon)."]}